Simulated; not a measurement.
{"formula": "K2TlUCl8", "space_group": "P2/m", "property": "magnetic ground state among collinear orders", "method": {"name": "r²SCAN+U (U = 1 eV on uranium)", "program": "dft", "known_error": "On oxides and halides of Ce and uranium we have tested it on only two measured magnets, which are too few to give its error."}, "notes": ["The moments are spins alone, and a site's is that within a sphere whose radius is about 0.4 of its atom's shortest bond.", "A label such as Cl2 counts that element's sites, in the structure's order.", "The values with spin–orbit coupling rest on a further run, with no atom moved and the spins started along c. All the others leave it out. A small change in an actinide's spin doesn't show that the coupling matters little.", "The moments on uranium are the spins alone, without the orbital moment, which opposes the spin and is usually as large or larger. The real moments on uranium, and their order, may be quite different, or they may vanish.", "In our tests on UO₂, CeO₂ and CeF₃, the gap in r²SCAN+U was about 1 to 3 eV too narrow (against the measured gaps in Chen and Kaltsoyannis, J. Phys. Chem. C 126, 11426, 2022; Lukens et al., Chemical Science, 2023; and Itoh et al., Journal of Luminescence, 2009).", "With spin–orbit coupling a gap in r²SCAN+U is usually too narrow, so it needn't be nearer the real one than the gap without."], "caution": "Some of these results are doubtful; see the notes after them.", "structure": {"cell": {"a": 6.052, "b": 9.515, "c": 7.506, "beta": 91.02}, "sites": [["K", "2i", 0, 0.2331, 0], ["Tl", "1g", 0.5, 0, 0.5], ["U", "1h", 0.5, 0.5, 0.5], ["Cl", "2m", 0.1209, 0, 0.2427], ["Cl", "2n", 0.2598, 0.5, 0.2144], ["Cl", "4o", 0.2644, 0.3094, 0.6337]], "relaxed_in": "r²SCAN+U (U = 1 eV on uranium)", "starting_structure": "a calculated one from the Alexandria database"}, "values": {"magnetic_order": "ferromagnetic", "kind_of_order_is_decided_in_this_method": false, "net_moment_μB_per_formula_unit": 1.0, "magnetisation_T": 0.027, "site_moments_μB": {"U": 1.13, "Cl2": -0.03, "Cl3": -0.04}, "with_spin_orbit": {"sizes_of_spin_moments_μB": {"U": 1.03}, "net_spin_moment_μB_per_formula_unit": 0.93}, "without_it_on_the_same_k_points": {"sizes_of_spin_moments_μB": {"U": 1.13}, "net_spin_moment_μB_per_formula_unit": 1.0}, "list_of_orders": [{"order": "spins opposed in all of the U–U pairs at 6.05 Å, none at 7.51 Å and all at 9.51 Å", "energy_meV_per_magnetic_atom": -0.1}, {"order": "spins opposed in all of the U–U pairs at 6.05 Å, all at 7.51 Å and all at 9.51 Å", "energy_meV_per_magnetic_atom": -0.1}, {"order": "spins opposed in none of the U–U pairs at 6.05 Å, all at 7.51 Å and all at 9.51 Å", "energy_meV_per_magnetic_atom": -0.1}, {"order": "spins opposed in none of the U–U pairs at 6.05 Å, none at 7.51 Å and all at 9.51 Å", "energy_meV_per_magnetic_atom": -0.1}, {"order": "parallel spins", "energy_meV_per_magnetic_atom": 0}]}, "ground_state": {"method": "r²SCAN+U", "program": "dft", "energy_above_hull_meV_per_atom": 91}, "notes_on_the_results": {"notes": ["By their coarse meshes of k-points, the list's energies can be several meV off.", "The lowest orders that were compared lie within 1 meV per magnetic atom of each other, so in this method the crystal would order only below about 10 K, if at all, unless other pairs of spins couple more strongly.", "The crystal's relaxation moved far from the starting structure.", "The magnetic order is undecided, since the lowest states are too close to rank with confidence. One of them has opposed spins and no net moment, and the values are for another.", "No state is clearly lower than this one, of those found from 13 collinear starts. The list's distances and energies, per U, are from rougher runs with fewer k-points, on the structure relaxed from parallel spins. With the full k-points, and relaxed only where that promised a gain, the best other state lies 0.1 meV per U lower. That is so slight that parallel spins are shown by convention. The list leaves out further states, from −0.1 up.", "The electrons with a U may settle in several states, and this is the lowest that a search found in this cell."]}}